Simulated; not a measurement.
{"formula": "Tl2ScInO6", "space_group": "R3", "property": "effective masses", "method": {"name": "r²SCAN without spin–orbit coupling or phonons, as the bare bands' conductivity masses, averaged over each edge's carriers at 300 K", "program": "The DFT code and BoltzTraP2 26.3.1", "known_error": "We have no test on bands as narrow as its holes', whose masses depend strongly on the functional, and whose real carriers often hop as small polarons, while in our tests the electrons' masses of 12 semiconductors were 8% off HSE06's."}, "notes": ["A carrier's mass is the harmonic mean over directions.", "The distance to the next band is the least at one k-point, among the states within 0.1 eV of the edge.", "Spin–orbit coupling on its heavy atoms can change the masses markedly.", "Coordinates of k are in the reciprocal axes of the conventional cell.", "The remaining notes are on the crystal's structure and ground state.", "The gap of an oxide of Zn, Cd, In or tetravalent Sn in r²SCAN is often half the real one."], "structure": {"cell": {"a": 5.589, "c": 14.6}, "sites": [["Tl", "3a", 0, 0, 0], ["Tl", "3a", 0, 0, 0.4992], ["Sc", "3a", 0, 0, 0.2207], ["In", "3a", 0, 0, 0.7206], ["O", "9b", 0.0497, 0.3509, 0.288], ["O", "9b", 0.0549, 0.693, 0.7895]], "relaxed_in": "r²SCAN", "starting_structure": "a calculated one from the Alexandria database"}, "values": {"electron_mass_mₑ": 0.27, "electron_masses_by_direction_mₑ": {"in the ab plane": 0.26, "along c": 0.3}, "electron_density_of_states_mass_mₑ": 0.26, "effective_density_of_conduction_states_at_300_K_per_cm3": 3.4e+18, "conduction_bottom_at": "Γ", "distance_to_the_next_conduction_band_eV": 2.52, "hole_mass_mₑ": 3.4, "hole_masses_by_direction_mₑ": {"in the ab plane": 2.8, "along c": 6.4}, "hole_density_of_states_mass_mₑ": 11, "effective_density_of_valence_states_at_300_K_per_cm3": 9e+20, "valence_top_at": "near k = (0, 0, 0.43)", "distance_to_the_next_valence_band_eV": 0.0}, "ground_state": {"method": "r²SCAN", "program": "dft", "energy_above_hull_meV_per_atom": 35, "magnetic_order": "none"}, "run_times": {"this_property": ["r²SCAN single point with band energies, 2 runs (10 atoms, 4×4×4 k-mesh): 5 s (bands at 1 k-point) and 13 s (bands at 74 k-points) on 4 vCPUs (Intel Xeon).", "r²SCAN single point with band energies, 4 runs (10 atoms, 4×4×4 k-mesh): from 9 s (bands at 269 k-points) to 14 s (bands at 320 k-points) on 16 vCPUs (Intel Xeon), summing to 45 s.", "BoltzTraP2, band interpolation and Boltzmann transport (10 atoms, 6 bands, 596 irreducible k-points): 8 s on 4 vCPUs (Intel Xeon).", "Together these used 14 vCPU-minutes."]}}